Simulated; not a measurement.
{"formula": "Ti2InC", "space_group": "P6_3/mmc", "property": "a first look at the mean thermal expansion and, from orthorhombic up, each axis's", "method": {"name": "quasi-harmonic phonons in a learned potential, starting from the crystal as relaxed in r²SCAN", "program": "the learned potential PET-OMat", "settings": {"potential": "PET-OMat"}, "run_in": "PET-OMat", "by_quantity": ["bulk modulus: PET-OMat, Reuss's bound at 300 K, on a structure that the potential relaxed and DFT didn't", "Grüneisen parameter: PET-OMat, quasi-harmonic to first order, on a structure that the potential relaxed and DFT didn't, at 300 K", "heat capacity: PET-OMat, quasi-harmonic to first order, at constant pressure, on a structure that the potential relaxed and DFT didn't, at 300 K", "linear thermal expansion: PET-OMat, quasi-harmonic to first order, on a structure that the potential relaxed and DFT didn't, at 300 K; a mean over directions", "mean linear thermal expansion: PET-OMat, quasi-harmonic to first order, on a structure that the potential relaxed and DFT didn't; a mean over directions"], "in_general": "The potential, not DFT, relaxes the crystal, whose phonons are calculated with it pulled and pushed. Grüneisen's relation gives the expansion, at the volume of 0 K. A potential's phonons can change erratically with strain. Which axis expands most is often wrong. The potential gives the forces and stresses. Our own scripts relax the crystal and take its compliance and force constants by finite differences, phonopy interpolates those, and the scripts sum over the modes.", "caveats": ["This first-order formula was chosen here over the full quasi-harmonic one because it matched measured expansions better, and this crystal may have been among those compared."]}, "values": {"mean_linear_thermal_expansion_at_300_K_by_a_learned_potential_in_10⁻⁶/K": 9.4, "mean_linear_thermal_expansion_from_300_to_1000_K_by_a_learned_potential_in_10⁻⁶/K": 10.5, "mean_Grüneisen_parameter_at_300_K_by_a_learned_potential": 1.55, "thermal_pressure_coefficient_at_300_K_by_a_learned_potential_in_MPa/K": 3.42, "Reuss_bulk_modulus_at_300_K_by_a_learned_potential_in_GPa": "118.7 (and 124.0 at 0 K without vibrations)", "heat_capacity_at_constant_pressure_at_300_K_by_a_learned_potential_in_J/(K·mol_of_atoms)": 20.6, "thermal_expansion_along_a_at_300_K_by_a_learned_potential_in_10⁻⁶/K": 7.1, "thermal_expansion_along_b_at_300_K_by_a_learned_potential_in_10⁻⁶/K": 7.1, "thermal_expansion_along_c_at_300_K_by_a_learned_potential_in_10⁻⁶/K": 14.1}, "structure": {"cell": {"a": 3.132, "c": 14.138}, "sites": [["Ti", "4f", "1/3", "2/3", 0.5785], ["In", "2c", "1/3", "2/3", 0.25], ["C", "2a", 0, 0, 0]], "relaxed_in": "r²SCAN", "starting_structure": "a calculated one from the Materials Project"}, "notes_on_the_results": {"notes": ["Thermal expansion, quasi-harmonic to first order, in the learned potential PET-OMat, which learned PBE. The potential itself relaxed the crystal, to 15.21 Å³ per atom, and every value here is for that structure, which DFT didn't relax. The phonons are on a dense mesh, with the crystal pulled and pushed a little. The axes are those of its cell in P6_3/mmc, with a = 3.15 and c = 14.20 Å. The values along them are very unsure: the length of our pulls alone can part two equivalent directions by 10 × 10⁻⁶/K, as it did when hcp Zr was treated as orthorhombic. It leaves out electrons, spins, defects, melting and other changes of phase, and any anharmonicity beyond the modes' shift with strain.", "At 300 K the mean linear coefficient is 9.4 × 10⁻⁶/K: 7.1 across c and 14.1 along c. The mean coefficient is 5.2 at 100 K, 8.1 at 200 K, 10.1 at 400 K, 10.4 at 500 K, 10.7 at 700 K and 10.9 at 1000 K, and averages 10.5 from 300 to 1000 K. The modes and the stiffness are kept as at 0 K, so a real crystal's coefficient usually rises further when hot.", "At 300 K the coefficient is the mean Grüneisen parameter, 1.55, times the heat capacity, 2.21 J/(K cm³), over three times the bulk modulus, 121.2 GPa by Reuss's bound, all at the volume that zero-point motion gives at 0 K. The first two multiply to the thermal pressure coefficient, by which the pressure rises at fixed volume: 3.42 MPa/K.", "The lowest third of the modes, at 120 cm⁻¹ on average and with 74% of their kinetic energy on In, have a Grüneisen parameter of 1.93, and add 4.6 × 10⁻⁶/K to the mean coefficient. For the middle third (255 cm⁻¹, 96% on Ti) those are 1.37 and 3.0, and for the highest (535 cm⁻¹, 70% on C) 1.21 and 1.8.", "If the cell were held, the thermal pressure would grow by 3.02 across c and 4.08 along c, in MPa/K. The compliances that turn that into strain, at the volume of 0 K, are S₁₁ + S₁₂ = 3.20, S₁₃ = −0.64 and S₃₃ = 4.41 per TPa.", "Zero-point motion changes the static crystal's volume by +0.64%, and warming to 300 K by a further +0.54%. That takes the bulk modulus from the static crystal's 124.0 GPa to 118.7. The heat capacity at 300 K is 20.4 J/(K·mol of atoms) at constant volume, and 20.6 at constant pressure."], "on_the_method": {"caveats": ["The phonons are on a dense mesh, with the crystal pulled and pushed a little. The axes are those of its cell in P6_3/mmc, with a = 3.15 and c = 14.20 Å. The values along them are very unsure: the length of our pulls alone can part two equivalent directions by 10 × 10⁻⁶/K, as it did when hcp Zr was treated as orthorhombic. It leaves out electrons, spins, defects, melting and other changes of phase, and any anharmonicity beyond the modes' shift with strain."]}}, "run_times": {"this_calculation": ["The learned potential PET-OMat, relaxation (8 atoms): 11 s on 4 vCPUs (AMD EPYC).", "The learned potential PET-OMat, relaxation, and quasi-harmonic phonons in supercells (8-atom unit cell): 2.1 min on 4 vCPUs (AMD EPYC).", "Together these used 9.2 vCPU-minutes."]}}